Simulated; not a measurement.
{"formula": "PtAgAu2Sn6", "space_group": "P2_1/c", "property": "plasma frequency and Fermi velocity", "method": {"name": "r²SCAN", "program": "The DFT code and BoltzTraP2 26.3.1", "known_error": "In our tests on 28 metals, its plasma frequencies missed the measured ones by 13% in the median and were mostly too high, most of all in the magnets Fe and FeSn, at 1.7 and 2.6 times the measured."}, "notes": ["BoltzTraP2 interpolated the bands from 6815 irreducible k-points. The sums over the Fermi surface are at 300 K, without spin–orbit coupling. The plasma frequency is Drude's, unscreened. All electrons are taken to have one mean free path λ, which isn't calculated. Correlations that make electrons heavier are left out.", "The remaining notes are on the crystal's structure and ground state.", "r²SCAN puts grey tin, the reference for Sn, about 0.1 eV per atom too far below white tin, the metal (against the real difference in Mehl et al., arXiv:2010.07168). So a metal's formation energy can be about 0.1 eV too high for each Sn atom, as our fit to measured intermetallics also finds, with a wide scatter. That changes its energy above the hull only where elemental Sn is a competing phase."], "structure": {"cell": {"a": 7.242, "b": 6.588, "c": 12.058, "beta": 125.02}, "sites": [["Pt", "2a", 0, 0, 0], ["Ag", "2d", 0.5, 0, 0.5], ["Au", "4e", 0.242, 0.1768, 0.7679], ["Sn", "4e", 0.072, 0.1461, 0.42], ["Sn", "4e", 0.2129, 0.6591, 0.3961], ["Sn", "4e", 0.4039, 0.5449, 0.736]], "relaxed_in": "r²SCAN", "starting_structure": "a calculated one from the Alexandria database"}, "values": {"plasma_frequency_eV": 3.97, "rms_fermi_velocity_1e5_m_per_s": 6.19, "resistivity_times_mean_free_path_1e-16_ohm_m2": 20.8, "lowest_plasma_frequency_eV": 3.72, "highest_plasma_frequency_eV": 4.38, "resistivity_times_mean_free_path_along_best_axis_1e-16_ohm_m2": 17.8, "resistivity_times_mean_free_path_along_worst_axis_1e-16_ohm_m2": 23.9}, "ground_state": {"method": "r²SCAN", "program": "dft", "energy_above_hull_meV_per_atom": 86, "magnetic_order": "none"}, "notes_on_the_results": {"notes": ["The plasma frequency is 4.38 eV at 7° from c, 3.78 at 7° from the normal to the bc plane and 3.72 along b, with a root mean square of 3.97. On their own k-mesh, these sums have 0.37 states per eV and atom at the Fermi level.", "The resistivity times λ is 17.8 × 10⁻¹⁶ Ω m² at 8° from c, 21.6 at 8° from the normal to the bc plane and 23.9 along b, with a harmonic mean of 20.8."]}, "run_times": {"this_property": ["r²SCAN single point with band energies, 21 runs (20 atoms, 96 k-points): from 41 s (bands at 53 k-points) to 4.2 min (bands at 851 k-points) on 16 vCPUs (Intel Xeon), summing to 48 min.", "BoltzTraP2, band interpolation and Boltzmann transport, 5 runs (20 atoms): from 4 s (9 bands, 53 irreducible k-points) to 49 s (10 bands, 2,445 irreducible k-points) on 4 vCPUs (AMD EPYC), summing to 70 s.", "BoltzTraP2, band interpolation and Boltzmann transport (20 atoms, 10 bands, 6,815 irreducible k-points): 2.1 min on 32 vCPUs (AMD EPYC).", "Together these used 14 vCPU-hours."]}}